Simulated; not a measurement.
{"formula": "La2Cu2O2TeS", "space_group": "P4mm", "property": "relaxed structure and formation energy", "method": {"name": "r²SCAN", "program": "dft", "known_error": "On compounds other than oxides and halides in our tests, it missed measured formation enthalpies by 0.06 eV per atom and volumes by 1.6% on average. Its competing phases and elements may have used one too. Put on one zero, their energies agreed within 0.13 meV per atom in nine of ten, but about one magnetic run in fifty ended in another state."}, "notes": ["A learned potential took the relaxation's first steps, and DFT finished it. No distortion of lower symmetry was looked for, except any that an order of spins or orbitals brings, so the crystal may be unstable against one.", "The values with spin–orbit coupling rest on a further run, with no atom moved. All the others leave it out.", "The hull is built from a list of measured and predicted phases of these elements, in the same method. Most of those were relaxed by a learned potential and then loosely by DFT, which in a few left the potential's cell as it was.", "In our tests the cohesive energies of 22 transition metals missed by 0.4 eV per atom on average, and a compound carries its elements' errors in proportion.", "A label such as La1 counts that element's sites, in the structure's order.", "Our list of phases has no other structure of this formula, so none was compared.", "r²SCAN puts Cu's and Ag's filled d levels too high, so such a compound's gap is typically 0.6 to 1.1 eV too narrow, and can close.", "With spin–orbit coupling a gap in r²SCAN is usually too narrow, so it needn't be nearer the real one than the gap without."], "structure": {"cell": {"a": 4.075, "c": 9.011}, "sites": [["La", "1a", 0, 0, 0], ["La", "1b", 0.5, 0.5, 0.2725], ["Cu", "2c", 0.5, 0, 0.6798], ["O", "2c", 0.5, 0, 0.1371], ["Te", "1a", 0, 0, 0.488], ["S", "1b", 0.5, 0.5, 0.8194]], "relaxed_in": "r²SCAN", "before_relaxation": {"source": "a calculated one from the Open Quantum Materials Database", "space_group": "P4mm", "cell": {"a": 4.072, "c": 8.906}, "sites": [["La", "1a", 0, 0, 0], ["La", "1b", 0.5, 0.5, 0.2751], ["Cu", "2c", 0.5, 0, 0.6788], ["O", "2c", 0.5, 0, 0.1383], ["Te", "1a", 0, 0, 0.4856], ["S", "1b", 0.5, 0.5, 0.822]]}}, "values": {"formation_energy_eV_per_atom": -2.165, "energy_above_hull_meV_per_atom": 25, "cohesive_energy_eV_per_atom": 5.48, "band_gap_eV": 1.6, "gap_is_direct": true, "least_direct_gap_eV": 1.6, "density_g_per_cm3": 6.62, "volume_Å3_per_atom": 18.7, "magnetic_order": "none", "formation_energy_with_spin_orbit_eV_per_atom": -2.163, "band_gap_with_spin_orbit_eV": 1.47, "least_direct_gap_with_spin_orbit_eV": 1.47, "dimensions_of_bonding": 3, "is_polar": true, "nearest_neighbours_Å": {"La–O": 2.37, "Cu–S": 2.39, "Cu–Te": 2.67}, "neighbours": {"La1": "4 O at 2.38 Å and 4 S at 3.31 Å", "La2": "4 O at 2.37 Å and 4 Te at 3.47 Å [LaO₄Te₄ square antiprism]", "Cu": "2 S at 2.39 Å (117° apart), 2 Te at 2.67 Å and 4 Cu at 2.88 Å [CuS₂Te₂ tetrahedron, angles 99 to 117°]", "O": "4 La (2 at 2.37 and 2 at 2.38 Å)", "Te": "4 Cu at 2.67 Å and 4 La at 3.47 Å", "S": "4 Cu at 2.39 Å and 4 La at 3.31 Å"}, "shortest_distances_of_other_pairs_Å": {"La–Cu": 3.53, "La–La": 3.79}, "lowest_mixture_of_other_formulas": [{"formula": "La2O2S", "space_group": "P-3m1", "share_of_atoms": 0.625, "formation_energy_eV_per_atom": -3.46, "structure_is_from": "the Materials Project"}, {"formula": "Cu7Te4", "space_group": "P-3m1", "share_of_atoms": 0.344, "formation_energy_eV_per_atom": -0.081, "structure_is_from": "OQMD"}, {"formula": "Cu", "share_of_atoms": 0.031}], "energy_above_that_mixture_meV_per_atom": 25}, "notes_on_the_results": {"notes": ["Through its 4 O and 4 S, La1 shares faces with 4 La, edges with 4 La and 4 Cu, and corners with 4 La and 8 Cu. Through its 4 O and 4 Te, La2 shares faces with 4 La, edges with 4 La and 4 Cu, and corners with 4 La and 8 Cu. Through its 2 Te and 2 S, Cu shares edges with 4 La and 4 Cu, and corners with 8 La and 4 Cu (Cu–Te/S–Cu 99 to 117°).", "The formation energy is relative to double hcp La, fcc Cu, O₂ molecules, trigonal Te and orthorhombic S₈.", "No moments survive from a start with parallel spins.", "The band gap is direct, at Γ."]}, "run_times": {"relaxation_and_ground_state": ["The learned potential PET-MAD, first guess at the structure, which DFT may not use (8 atoms): 12 s on 4 vCPUs (Intel Xeon).", "r²SCAN single point, 3 runs (8 atoms): from 9 s (75 k-points) to 18 s (256 k-points) on 4 vCPUs (AMD EPYC), summing to 40 s.", "r²SCAN relaxation (8 atoms, 64 k-points, 6 steps): 18 s on 4 vCPUs (AMD EPYC).", "r²SCAN single point with band energies, 2 runs (8 atoms, 64 k-points): 9 s (bands at 3 k-points) and 19 s (bands at 63 k-points) on 4 vCPUs (AMD EPYC).", "r²SCAN+SOC single point with band energies (8 atoms, 75 k-points, bands at 9 k-points): 27 s on 4 vCPUs (AMD EPYC).", "r²SCAN+SOC single point with band energies (8 atoms, 75 k-points, with a search for the band edges over many further k-points): 16 s on 16 vCPUs (AMD EPYC).", "Together these used 13 vCPU-minutes."]}}